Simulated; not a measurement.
{"formula": "Mg2Co3Si", "space_group": "P6_3/mmc", "property": "Bader charges", "method": {"name": "r²SCAN, with Bader's analysis of the density", "program": "our DFT code", "known_error": "In our tests on over 100 crystals, our DFT code's and VASP's mean charges of an element differed by 0.01 e in the median, and by about 0.3 e at most, in perchlorates, where our DFT code's match a calculation with all the electrons."}, "notes": ["A Bader charge is not an oxidation state: in a salt it's usually smaller, and in an alloy it also counts how the atoms share the space.", "Our own script averages the atoms' charges, and gives any maximum of the density on a bond between two like atoms of a non-metal or metalloid to those atoms.", "Electrons between the atoms, as in an electride, count as an atom's unless the density has a maximum there.", "The remaining notes are on the crystal's structure and ground state.", "r²SCAN can give a metal moments that are too large, or that the real one lacks, and can choose the wrong order."], "structure": {"cell": {"a": 4.872, "c": 7.718}, "sites": [["Mg", "4f", "1/3", "2/3", 0.0643], ["Co", "6h", 0.8291, 0.6582, 0.25], ["Si", "2a", 0, 0, 0]], "relaxed_in": "r²SCAN", "starting_structure": "a calculated one from the Alexandria database"}, "values": {"mean_charges_e": {"Mg": 1.6, "Co": -0.81, "Si": -0.75}, "mean_basin_volumes_Å3": {"Mg": 5.5, "Co": 16.8, "Si": 18.2}}, "ground_state": {"method": "r²SCAN", "program": "our DFT code", "energy_above_hull_meV_per_atom": 0, "magnetic_order": "antiferromagnetic"}, "run_times": {"this_property": ["Our DFT code, r²SCAN single point with Bader charges (12 atoms, 700 k-points, spin-polarised): 49 s on 16 vCPUs (Intel Xeon)."]}}